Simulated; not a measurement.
{"formula": "Mg4CdS5", "space_group": "I-4m2", "property": "point defect", "of": {"defect": "Cd on S's site", "site": ["S", "4f", 0, 0.5, 0.054]}, "method": {"name": "r²SCAN supercell at one k-point, searched from several starting structures in PBEsol, corrected for its size, and set against HSE06's band edges", "program": "VASP 6.6.1, with our DFT code for the band edges and the permittivity, and pydefect 0.10.1 for the correction", "known_error": "This sort of defect wasn't checked systematically, but donors' levels deeper than 0.1 eV were 0.4 eV from measured ones on average, and anion vacancies' 0.6 eV; formation energies were 0.5 eV off for Schottky and Frenkel pairs, nearly all in halides, and a like calculation of neutral oxygen vacancies was 0.8 eV off."}, "notes": ["The remaining notes are on the crystal's structure and ground state.", "The gap in r²SCAN is typically 20 to 30% too narrow, by our tests."], "caution": "Some of these results are doubtful; see the notes after them.", "structure": {"cell": {"a": 4.037, "c": 28.479}, "sites": [["Mg", "4e", 0, 0, 0.2009], ["Mg", "4e", 0, 0, 0.3974], ["Cd", "2a", 0, 0, 0], ["S", "2c", 0, 0.5, 0.25], ["S", "4f", 0, 0.5, 0.054], ["S", "4f", 0, 0.5, 0.6518]], "relaxed_in": "r²SCAN", "starting_structure": "a calculated one, made by putting other elements into a structure from the Materials Project or the Crystallography Open Database and relaxing it with the learned potential PET-OMat"}, "values": {"host_band_gap_eV": 3.74, "stable_charges": [3, 2, 1, 0, -1], "transition_levels": [{"charges": "+3/+2", "above_valence_band_eV": 0.17, "below_conduction_band_eV": 3.57}, {"charges": "+2/+1", "above_valence_band_eV": 2.2, "below_conduction_band_eV": 1.54}, {"charges": "+1/0", "above_valence_band_eV": 2.46, "below_conduction_band_eV": 1.28}, {"charges": "0/-1", "above_valence_band_eV": 3.58, "below_conduction_band_eV": 0.16}], "formation_energy_with_fermi_level_at_valence_band_top_eV": {"+4": -1.11, "+3": -1.27, "+2": -1.11, "+1": 1.09, "0": 3.55, "-1": 7.13, "-2": 11.29}, "formation_energy_with_fermi_level_in_mid_gap_eV": 2.63, "growth_for_these_energies": {"favours_the_defect": "most", "chemical_potentials_from_elements_at_0_K_eV": {"Cd": 0.0, "S": -1.62}, "in_equilibrium_with": ["the phases into which the crystal would decompose, in its place", "elemental Cd", "solid CdS from the Materials Project"]}, "opposite_growth": {"chemical_potentials_from_elements_at_0_K_eV": {"Cd": -1.62, "S": 0.0}, "in_equilibrium_with": ["the phases into which the crystal would decompose, in its place", "elemental S", "solid CdS from the Materials Project"], "adds_to_formation_energy_eV": 3.24}, "unpaired_electrons": {"+3": 1, "+2": 0, "+1": 1, "0": 0, "-1": 1}, "capture_of_a_carrier": {"charge_before": 1, "captures": "hole", "zero_phonon_line_eV": 2.2, "relaxation_energy_eV": 0.74, "mean_phonon_energy_meV": null, "huang_rhys_factor": null, "classical_barrier_to_nonradiative_capture_eV": null, "emission_peak_if_radiative_eV": 1.46, "emission_width_at_300_K_eV": 0.48}}, "ground_state": {"method": "r²SCAN", "program": "our DFT code", "energy_above_hull_meV_per_atom": 27, "magnetic_order": "none"}, "notes_on_the_results": {"notes": ["Charges from +4 to −4 were calculated, in a supercell of 90 atoms whose images lie 12.1 Å apart. There, at one mean-value k-point, away from Γ, VASP relaxed 31 defect structures with PBEsol, and then, with r²SCAN, the best at each charge that the defect held. A relaxation stops, often at its first step in the second functional, once it is predicted to gain under 4 meV more in the first or 8 meV in the second, and that gain is counted. One that runs out of steps may have up to 50 meV left. The size correction (after Kumagai and Oba) uses a static permittivity of 6.7 to 6.8 by axis. Of three sites it is on the one that is lowest at a charge of −4, by 1.34 and 1.36 eV in PBEsol. Its other charges were started only there, and on another site its levels may differ.", "Aligned by the mean electrostatic potential, HSE06's valence-band top lies 0.43 eV below r²SCAN's, and its conduction-band bottom 0.06 eV above r²SCAN's, whose gap is 3.25 eV with the supercell's settings. Unless it is said below, a deep level stays put while those edges move, so its depth changes by that edge's shift.", "At a charge of −1, with one unpaired electron, it has 2 Mg at 2.62 Å and 2 Cd at 2.73 Å, where S had 2 Mg at 2.45 Å and 2 Cd at 2.54 Å, and lies 0.5 Å off the site. At a charge of 0, it has 2 Mg at 2.76 Å and 2 Cd at 2.83 Å, where S had 2 Mg at 2.45 Å and 2 Cd at 2.54 Å, and lies 0.5 Å off the site. At a charge of +1, with one unpaired electron and 41% of the atoms' spin on two Cd, it has 2 Cd at 2.85 to 2.88 Å and 2 Mg at 2.89 to 2.92 Å, where S had 2 Mg at 2.45 Å and 2 Cd at 2.54 Å. At a charge of +2, it has 3 S at 2.82 to 2.95 Å, 2 Cd at 2.83 Å and 1 Mg at 2.92 Å, where S had 2 Mg at 2.45 Å and 2 Cd at 2.54 Å (of which 1 Mg is now 4.54 Å away), and lies 1.7 Å off the site. At a charge of +3, with one unpaired electron and 39% of the atoms' spin on one Cd, it has 3 S at 2.65 to 2.68 Å, 2 Cd at 3.04 Å and 1 Mg at 3.22 Å, where S had 2 Mg at 2.45 Å and 2 Cd at 2.54 Å (of which 1 Mg is now 5.05 Å away), and lies 2.1 Å off the site.", "At a charge of +4 it or the atoms near it can rearrange, but the best such structure that was found misses being stable by 0.16 eV where it comes nearest: it has 3 S at 2.46 Å, where S had 2 Mg at 2.45 Å and 2 Cd at 2.54 Å (of which 2 Mg are now 3.64 to 5.68 Å away and 2 Cd are now 3.51 Å away), and lies 2.7 Å off the site, and one Mg atom has moved 0.9 Å away from the defect's site.", "These energies put the crystal 27 meV per atom above its competing phases of other formulas, which is within the functional's error, so it is taken as level with them, which narrows the chemical potentials' range or fixes them.", "At a charge of +1 the defect can capture a hole from the valence-band top, which frees 2.20 eV. The atoms then rearrange, by 18.6 amu^½ Å in mass-weighted distance, and give 0.74 eV to phonons, so the emission peaks at 1.46 eV. Of that relaxation, 0.17 eV is the correction for the cell's size, mostly for the ions' polarisation beyond it. The motion and its forces are only those within the cell. An atom moves by 1.5 Å or more, so that distance is too long if a like site lies nearer. By the forces that set off that motion, the phonons' mean energy is 24 meV, and so the Huang–Rhys factor is 31. That makes the band 0.32 eV wide at half its height in the cold, and 0.48 eV at 300 K. The two states' parabolas cross 0.72 eV up, which is the classical barrier to capture without light. Any error in HSE06's gap passes into these energies. One pair of parabolas doesn't describe so long a move, so the phonons' energy, the Huang–Rhys factor and the barrier can't be trusted. In our tests in GaN, this method's emission peaks were 0.15 to 0.9 eV too low.", "That near the valence-band top, and at so high a charge, (+3/+2) may not lie in the gap at all, given the error of the correction for the cell's size.", "With the Fermi level less than 0.55 eV above the valence-band top its energy is below zero, so it would form until it had pushed the Fermi level back.", "The size correction reaches 3.2 eV, so the energy at a charge of +4 and +3 is less sure. The level (+3/+2) lies inside r²SCAN's own valence band, and would leave the gap if it moved with that edge to HSE06's. At a charge of +3 it has moved so far that it is really an interstitial beside a vacancy. Only the nearest neighbours are listed, so longer bonds may be left out. HSE06 often makes so wide a gap too narrow, by a few tenths of an eV or, in the widest, by over 2 eV, so levels may lie further from one edge or both than is given, and one just inside the true gap may be missed. The edges' error also passes into the formation energies of charged states, and of those with a shallow or localised carrier.", "The remaining notes are on the crystal's structure and ground state.", "Another structure of this formula, one from Alexandria in space group P3m1, lies 6 meV per atom below the crystal."]}, "run_times": {"this_property": ["Our DFT code, r²SCAN single point (10 atoms, 49 k-points): 7 s on 4 vCPUs (AMD EPYC).", "Our DFT code, HSE06 single point (10 atoms, 25 k-points): 17 s on 16 vCPUs (AMD EPYC).", "Our DFT code, r²SCAN single point with band energies (10 atoms, 81 k-points, bands at 4 k-points): 8 s on 4 vCPUs (AMD EPYC).", "Our DFT code, r²SCAN DFPT Γ-point phonons, permittivity and Born charges with their ground state (10 atoms, 49 k-points, further k-points of its own for the field's response): 24 s on 16 vCPUs (AMD EPYC).", "pydefect, finite-size charge corrections, 36 runs: 2 to 4 s each on 4 vCPUs, summing to 91 s.", "Its runs, timed or not, include those on the perfect crystal, and any on an element, but not those behind its hull of competing phases."]}}